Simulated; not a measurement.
{"property": "binding energies and charge levels of a defect pair", "host": "silicon", "formula": "Si", "space_group": "Fd-3m", "defect": "C on a site of Si next to N on a site of Si", "symbol": "C_Si–N_Si", "method": "The defects' values and the gaps are calculated by DFT, and not measured. The main ones are the hybrid HSE06's, with r²SCAN's beside them where those were obtained. The program is the DFT code, a plane-wave PAW code, at 420 eV, with one mean-value k-point in each supercell. In every functional the cell is held at r²SCAN's lattice, and the host's sites and the distances between them are r²SCAN's. At each charge r²SCAN relaxed many starts in the small cell (sites, bonds made or broken, spins and random moves), and the best of those in the main cell. HSE06 then relaxed the best few at the charges that might be stable, with further starts where a carrier might settle on one atom. In the main cell the lowest states' energies add r²SCAN's change from that k-point to a 2×2×2 mesh. Charged cells have Kumagai and Oba's correction (Phys. Rev. B 89, 195205), by our own code, with the static permittivity. Band edges are the perfect crystal's in the same functional, a hybrid's from a coarse mesh plus r²SCAN's change to a fine one, and they aren't shifted to the measured gap. As a check of the size, r²SCAN's lowest structures were relaxed again in the large cell. There is no spin–orbit coupling, dispersion term or vibrational energy. Each run's spin is collinear and fixed. Open shells with no net spin were tried only on dangling bonds in a covalent crystal, or where some moments had turned over by themselves. Holes on separate anions were mostly tried only with parallel spins, so their net spin is undecided.", "known_error": "Against 60 measured levels of pairs, most of them in Si and none a deep one in an oxide, this method's HSE06 missed by 0.09 eV on average and by at most 0.42, so close levels or spins may be in the wrong order, and 14 of the 60 came out metastable or at or beyond a band's edge. Against 18 measured binding energies HSE06 missed by 0.21 eV on average and by at most 0.74, nearly always binding too strongly. Other functionals' values weren't checked against measurements. Levels in wide-gap oxides and nitrides are probably less sure, since they move with the share of exact exchange. The large cell moved about 95% of r²SCAN's levels and bindings by 0.09 eV or less, though it tends to move a layered host's further. Searching 61 defects again, with three times the random moves, found a lower state in HSE06 for 5 of them, by 0.2 to 0.5 eV, and at 7 of 183 stable charges.", "definitions": "The two parts are nearest neighbours of their kinds of site, and an interstitial lies beside its partner or on an atom beside it. A binding energy is the separate parts' energy less the pair's, so it's positive where they attract. At a fixed charge the parts share it in the cheapest way that their counted states allow, which may leave a hole (h⁺) or an electron (e⁻) to the crystal. At a given Fermi level each has its own stable charge, and electrons come and go at that level. A neutral defect is the lowest of its neutral state and its charged ones with their carriers given to the crystal, at the band's edge or self-trapped. Each charge has the lowest sites, shape and spin that were found for it, so a level may join states on unlike sites. Levels are thermodynamic. Stable charges, structures and unlabelled values are HSE06's. A level at or just beyond an edge is of a localised state, and may lie inside the real gap, above all where HSE06's is too narrow. Another functional's values are for the same charges, from its own valence band, and may lie outside its own gap. They're left out where no such state was obtained in it, or its lowest isn't counted. A state isn't counted if a carrier has over 30% of its weight spread on the far half of the atoms, so shallow, hydrogen-like levels are missing, and such a donor or acceptor shows as charged across the gap. Nor is one in which the host breaks down at an extreme charge, by joining its anions with more holes than the parts bring or by further atoms leaving their sites, though most that have a milder charge's shape do count, as do most pairs with v_O at +2. Such states weren't searched in full. A state's energy is its cell's less the perfect cell's, with its electrons exchanged at the valence band's top and no reservoir for its atoms. Its nearest atoms are in Å from its middle. An atom's moment is the spin in its share of the cell, which can be a neighbour's dangling bond's. A small v is a vacancy.", "notes_with_values_in_HSE06_unless_they_name_another_method": [], "band_gap_eV": {"HSE06": 1.14, "r2SCAN": 0.77}, "binding_energies": {"at_fixed_charge": [{"reaction": "C_Si(0) + N_Si(0) → C_Si–N_Si(0)", "binding_eV": {"HSE06": 0.56, "r2SCAN": 0.6, "r2SCAN_in_the_large_cell": 0.6}}, {"reaction": "C_Si(0) + N_Si(-1) → C_Si–N_Si(-1)", "binding_eV": {"HSE06": 0.91, "r2SCAN": 0.92, "r2SCAN_in_the_large_cell": 0.92}}], "by_fermi_level_in_HSE06": [{"fermi_level": "the valence band's top", "reaction": "C_Si(0) + N_Si(+1) + e⁻ → C_Si–N_Si(0)", "binding_eV": {"HSE06": 0.09}}, {"fermi_level": "mid-gap", "reaction": "C_Si(0) + N_Si(0) + e⁻ → C_Si–N_Si(-1)", "binding_eV": {"HSE06": 0.56}}, {"fermi_level": "the conduction band's bottom", "reaction": "C_Si(0) + N_Si(-1) → C_Si–N_Si(-1)", "binding_eV": {"HSE06": 0.91}}], "between_neutral_defects_in_HSE06": {"binding_eV": {"HSE06": 0.56}, "with_their_carriers_in_the_crystal": []}}, "stable_charges_in_HSE06": [0, -1], "charge_transition_levels": [{"transition": "(0/-1)", "above_valence_band_eV": {"HSE06": 0.57, "r2SCAN": 0.36, "r2SCAN_in_the_large_cell": 0.35}, "below_conduction_band_in_HSE06_eV": 0.57}], "parts_alone": {"C_Si": {"stable_charges_in_HSE06": [0], "charge_transition_levels": []}, "N_Si": {"stable_charges_in_HSE06": [1, 0, -1], "charge_transition_levels": [{"transition": "(+1/0)", "above_valence_band_eV": {"HSE06": 0.47, "r2SCAN": 0.17, "r2SCAN_in_the_large_cell": 0.17}, "below_conduction_band_in_HSE06_eV": 0.68}, {"transition": "(0/-1)", "above_valence_band_eV": {"HSE06": 0.93, "r2SCAN": 0.68, "r2SCAN_in_the_large_cell": 0.67}, "below_conduction_band_in_HSE06_eV": 0.22}]}}, "states": [{"method": "HSE06, with r²SCAN's change to the finer mesh in its energy", "charge": 1, "stable_for_fermi_levels_eV": null, "net_spin_μB": 0, "structure": "One N lies 0.61 Å from a 4-fold site of Si, with 3 Si at 1.83 Å. One C lies 0.65 Å from a 4-fold site of Si, with 3 Si at 1.88 Å. Those two atoms are 3.61 Å apart.", "energy_eV": {"HSE06": 640.802}, "of_which_Kumagai_Oba_correction_eV": 0.011}, {"method": "HSE06, with r²SCAN's change to the finer mesh in its energy", "charge": 0, "stable_for_fermi_levels_eV": [0.0, 0.57], "net_spin_μB": 1, "structure": "One C lies 0.61 Å from a 4-fold site of Si, with 3 Si at 1.90 to 1.91 Å. One N lies 0.59 Å from a 4-fold site of Si, with 3 Si at 1.83 Å. Those two atoms are 3.56 Å apart. Its largest moments, in μB, are 0.59 on C.", "energy_eV": {"HSE06": 640.573}, "of_which_Kumagai_Oba_correction_eV": 0, "nearest_atoms": ["C -1.03 1.03 1.03", "N 1.03 -1.03 -1.03", "Si 1.91 -1.91 0.31", "Si -0.31 -1.91 -1.91", "Si 1.91 0.31 -1.91", "Si 0.39 1.93 1.93", "Si -1.93 1.93 -0.39", "Si -1.93 -0.39 1.93"]}, {"method": "HSE06, with r²SCAN's change to the finer mesh in its energy", "charge": -1, "stable_for_fermi_levels_eV": [0.57, 1.14], "net_spin_μB": 0, "structure": "One C lies 0.53 Å from a 4-fold site of Si, with 3 Si at 1.86 Å. One N lies 0.63 Å from a 4-fold site of Si, with 3 Si at 1.82 to 1.83 Å. Those two atoms are 3.52 Å apart.", "energy_eV": {"HSE06": 641.143}, "of_which_Kumagai_Oba_correction_eV": 0.156, "nearest_atoms": ["C -1.01 1.02 1.01", "N 1.01 -1.02 -1.01", "Si 1.88 -1.88 0.34", "Si -0.34 -1.88 -1.88", "Si 1.88 0.34 -1.88", "Si -1.93 1.93 -0.32", "Si 0.32 1.93 1.93", "Si -1.93 -0.32 1.93"]}], "search": {"charges_tried": [-3, -2, -1, 0, 1, 2, 3], "r2SCAN_relaxations_in_the_small_cell": 344, "r2SCAN_relaxations_in_the_main_cell": 17, "HSE06_relaxations": 6}, "host_crystal": {"lattice": "relaxed in r²SCAN", "primitive_cell_Å": ["0.0000 2.7221 -2.7221", "-2.7221 -2.7221 0.0000", "0.0000 2.7221 2.7221"], "atoms_Å": ["Si -2.0415 0.6805 -2.0416", "Si -0.6805 2.0416 2.0416"], "static_permittivity_in_r2SCAN_xx_yy_zz": [11.7, 11.7, 11.7], "supercells": {"small": {"atoms": 64, "nearest_image_Å": 10.9}, "main": {"atoms": 216, "nearest_image_Å": 16.3, "matrix": [[-3, -6, -3], [-3, 0, 3], [-3, 0, -3]], "k_point": [0.23, -0.23, -0.25]}, "large": {"atoms": 512, "nearest_image_Å": 21.8}}}, "run_times": ["search of many r²SCAN relaxations, four at a time, in the small cell, 10 runs (64 atoms): 502 to 914 s each on 16 vCPUs (AMD EPYC).", "r²SCAN relaxation, in the main cell, 21 runs: 70 to 348 s each on 8 vCPUs (AMD EPYC, Intel Xeon).", "HSE06 band edges, in the primitive cell (2 atoms): 7 s on 32 vCPUs (AMD EPYC).", "r²SCAN band edges, in the primitive cell, 2 runs (2 atoms): 6 to 14 s each on 32 vCPUs (AMD EPYC).", "HSE06 relaxation, in the main cell, 7 runs: 7 to 18 s each on one H100.", "r²SCAN single point, in the main cell on 2×2×2 k-points, 14 runs: 78 to 524 s each on 16 vCPUs (AMD EPYC, Intel Xeon).", "r²SCAN single point, in the main cell, 3 runs: 58 to 123 s each on 8 vCPUs (AMD EPYC).", "r²SCAN relaxation, in the large cell: 113 s on 32 vCPUs (AMD EPYC).", "r²SCAN relaxation, in the large cell, 3 runs: 8 to 15 s each on one H100."]}